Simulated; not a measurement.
{"formula": "SrLa2Sb2", "space_group": "P4/mbm", "property": "electric field gradients and quadrupole couplings", "method": {"name": "r²SCAN+rVV10", "program": "dft", "known_error": "These runs use the DFT code's usual PAW data, as the ground state did."}, "notes": ["The gradients are for atoms at rest. Vzz is the tensor's principal value of largest size. A coupling is the size of eQVzz/h, for the isotope's tabulated quadrupole moment Q (Stone, IAEA, INDC(NDS)-0833, 2021).", "Spin–orbit coupling is left out, which can move the gradients at and beside Sb. In our tests it moved some heavy elements' by next to nothing, and Bi's in Bi₂Se₃ by over half.", "The gradients are those of the magnetic state, whose order, uneven filling of the orbitals or slight distortion can give a site a gradient or an asymmetry that the structure's symmetry forbids. Where it makes a site's atoms differ, the largest is given. An NQR line leaves out the hyperfine field of that order, which would split it."], "caution": "Some of these results are doubtful; see the notes after them.", "values": {"sites": {"Sr": {"Vzz_1e21_V_per_m2": 0.91, "asymmetry": 0.76, "isotope": "87Sr", "quadrupole_coupling_size_MHz": 6.73, "highest_NQR_line_MHz": 1.07}, "La": {"Vzz_1e21_V_per_m2": -8.67, "asymmetry": 0.59, "isotope": "139La", "quadrupole_coupling_size_MHz": 43.2, "highest_NQR_line_MHz": 8.92}, "Sb": {"Vzz_1e21_V_per_m2": -1.47, "asymmetry": 0.51, "Vzz_axis": "at right angles to c (towards a neighbouring Sr)", "isotope": "121Sb", "quadrupole_coupling_size_MHz": 19.2, "highest_NQR_line_MHz": 5.52}}}, "structure": {"cell": {"a": 8.756, "c": 4.391}, "sites": [["Sr", "2a", 0, 0, 0], ["La", "4h", 0.1515, 0.6515, 0.5], ["Sb", "4g", 0.3496, 0.8496, 0]], "relaxed_in": "r²SCAN+rVV10", "starting_structure": "a calculated one from the Alexandria database"}, "ground_state": {"method": "r²SCAN+rVV10", "program": "dft", "energy_above_hull_meV_per_atom": 42, "magnetic_order": "antiferromagnetic"}, "notes_on_the_results": {"notes": ["At Sr and La, a coarser mesh of k-points may change the gradient by up to a quarter, or by 0.04 × 10²¹ V/m² where it is small.", "The remaining notes are on the crystal's structure and ground state.", "Only some starts reach its moments, and DFT often gives such a metal moments that the real one lacks, so this one's may not be real.", "In its magnetic order, a distortion strains the crystal by up to 0.4%, which is averaged out in the structure that is given."]}, "run_times": {"this_property": ["r²SCAN+rVV10 single point with electric field gradients (10 atoms, 1,176 k-points, spin-polarised): 6.0 min on 16 vCPUs (Intel Xeon).", "r²SCAN+rVV10 single point with electric field gradients on a coarser k-mesh as a check (10 atoms, 576 k-points, spin-polarised): 4.8 min on 16 vCPUs (Intel Xeon).", "Together these used 2.9 vCPU-hours."]}}